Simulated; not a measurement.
{"formula": "La2Pd3Si", "space_group": "Pmm2", "property": "electric field gradients and quadrupole couplings", "method": {"name": "r²SCAN", "program": "our DFT code", "known_error": "In our tests on 74 crystals, 83 quadrupole couplings of various elements lay typically 10% from the measured ones, and within 25% four times in five, though small ones can be far off."}, "notes": ["The gradients are for atoms at rest. Vzz is the tensor's principal value of largest size. A coupling is the size of eQVzz/h, for the isotope's tabulated quadrupole moment Q (Stone, IAEA, INDC(NDS)-0833, 2021). A site's number counts its element's sites in the structure's order."], "caution": "Some of these results are doubtful; see the notes after them.", "structure": {"cell": {"a": 3.94, "b": 4.388, "c": 7.739}, "sites": [["La", "1a", 0, 0, 0], ["La", "1b", 0, 0.5, 0.4876], ["Pd", "1c", 0.5, 0, 0.3304], ["Pd", "1c", 0.5, 0, 0.681], ["Pd", "1d", 0.5, 0.5, 0.1244], ["Si", "1d", 0.5, 0.5, 0.8123]], "relaxed_in": "r²SCAN", "starting_structure": "a calculated one from the Alexandria database"}, "values": {"sites": {"La1": {"Vzz_1e21_V_per_m2": -3.23, "asymmetry": 0.24, "Vzz_axis": "along a", "isotope": "139La", "quadrupole_coupling_size_MHz": 16.1, "highest_NQR_line_MHz": 3.43}, "La2": {"Vzz_1e21_V_per_m2": -4.09, "asymmetry": 0.97, "isotope": "139La", "quadrupole_coupling_size_MHz": 20.4, "highest_NQR_line_MHz": 3.92}, "Pd1": {"Vzz_1e21_V_per_m2": 11.1, "asymmetry": 0.01, "isotope": "105Pd", "quadrupole_coupling_size_MHz": 178, "highest_NQR_line_MHz": 53.3}, "Pd2": {"Vzz_1e21_V_per_m2": 14.7, "asymmetry": 0.91, "isotope": "105Pd", "quadrupole_coupling_size_MHz": 234, "highest_NQR_line_MHz": 62.8}, "Pd3": {"Vzz_1e21_V_per_m2": 13.1, "asymmetry": 0.92, "isotope": "105Pd", "quadrupole_coupling_size_MHz": 209, "highest_NQR_line_MHz": 56.1}, "Si": {"Vzz_1e21_V_per_m2": 4.32, "asymmetry": 0.01}}}, "ground_state": {"method": "r²SCAN", "program": "our DFT code", "energy_above_hull_meV_per_atom": 41, "magnetic_order": "none"}, "notes_on_the_results": {"notes": ["The gradient at Pd1, Pd2 and Pd3 is what is left of large parts that cancel. In our repeats of gradients over 0.3 × 10²¹ V/m² that passed our other checks, our DFT code's and VASP's sizes differed by over a quarter at 3 of 36 sites of Pd and 12 of 55 of Pt.", "At Pd1, Pd2, Pd3 and Si, a coarser mesh of k-points may change the gradient by up to a quarter, or by 0.04 × 10²¹ V/m² where it is small.", "Where the asymmetry is near 1, Vzz's sign and axis say little."]}, "run_times": {"this_property": ["Our DFT code, r²SCAN single point with electric field gradients, 2 runs (6 atoms): 22 s (1,452 k-points) and 35 s (2,940 k-points) on 16 vCPUs (AMD EPYC)."]}}